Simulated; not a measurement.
{"formula": "FeRh4IrPt2", "space_group": "P2/m", "property": "Mössbauer parameters", "of": {"nucleus": "193Ir"}, "method": {"name": "r²SCAN", "program": "dft", "known_error": "These runs use the DFT code's usual PAW data, as the ground state did."}, "notes": ["The hyperfine field rests on the calculated magnetic order, leaves out its orbital and dipolar parts, which can be as large, and isn't given as a value. It has hardly been tested at this nucleus, and may be several times off.", "Spin–orbit coupling is left out, which can move the gradients at and beside Ir and Pt. In our tests it moved some heavy elements' by next to nothing, and Bi's in Bi₂Se₃ by over half.", "The gradients are those of the magnetic state, whose order, uneven filling of the orbitals or slight distortion can give a site a gradient or an asymmetry that the structure's symmetry forbids.", "The remaining notes are on the crystal's structure and ground state.", "r²SCAN puts the magnetic metals Cr, Fe and Co too low in energy beside many of their compounds, so one that has been made can seem unstable, most of all where that element is among its competing phases.", "r²SCAN can give a metal moments that are too large, or that the real one lacks, and can choose the wrong order."], "structure": {"cell": {"a": 4.662, "b": 2.72, "c": 9.016, "beta": 100.38}, "sites": [["Fe", "1a", 0, 0, 0], ["Rh", "2m", 0.2562, 0, 0.7596], ["Rh", "2n", 0.2401, 0.5, 0.2381], ["Ir", "1e", 0.5, 0.5, 0], ["Pt", "1f", 0, 0.5, 0.5], ["Pt", "1g", 0.5, 0, 0.5]], "relaxed_in": "r²SCAN", "starting_structure": "a calculated one from the Alexandria database"}, "values": {"sites": {"Ir": {"isomer_shift_mm_per_s": 0.71, "quadrupole_splitting_mm_per_s": 1.16, "Vzz_1e21_V_per_m2": 7.5, "asymmetry": 0.11, "Vzz_axis": "at 31° to its shortest bond (to Rh)", "contact_hyperfine_field_T": null}}}, "ground_state": {"method": "r²SCAN", "program": "dft", "energy_above_hull_meV_per_atom": 63, "magnetic_order": "antiferromagnetic"}, "notes_on_the_results": {"notes": ["The parameters are for atoms at rest. Velocities are for the γ ray of 73 keV. The splitting has the sign of eQVzz, for the ground level's tabulated quadrupole moment Q of +751 mb (Stone, IAEA, INDC(NDS)-0833, 2021).", "At Ir, a coarser mesh of k-points changes the quadrupole splitting by 0.08 mm/s.", "At Ir the calculation gives a contact hyperfine field of zero.", "By Löwdin's projections in the DFT code, Ir's d orbitals hold 7.89 electrons, and dxy + dx²−y² − (dxz + dyz)/2 − dz² is +0.19, with z along the axis of Vzz. These counts move charge from anions to cations, so they compare only between sites with like neighbours, and to about 0.03 electron. A positive imbalance makes Vzz more positive, but uneven p orbitals, which aren't counted, often outweigh it.", "The isomer shift is against Ir metal, from the density at the nucleus by a straight line that is fitted to the measured shifts of 7 sites. So few sites make the known error itself unsure, and five of them are complex ions, which we calculated in salts of our own choice."]}, "run_times": {"this_property": ["r²SCAN single point with electric field gradients (16 atoms, 816 k-points, spin-polarised): 3.1 min on 16 vCPUs (Intel Xeon).", "r²SCAN single point with electric field gradients on a coarser k-mesh as a check (16 atoms, 432 k-points, spin-polarised): 91 s on 16 vCPUs (Intel Xeon).", "r²SCAN single point (16 atoms, 432 k-points, spin-polarised): 62 s on 16 vCPUs (AMD EPYC).", "Together these used 91 vCPU-minutes."]}}